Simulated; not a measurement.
{"formula": "Ba2CoSi2O7", "space_group": "P-42_1m", "property": "electric field gradients and quadrupole couplings", "method": {"name": "r²SCAN+U (U = 2.3 eV on Co)", "program": "dft", "known_error": "In our tests on 74 crystals, none a known magnet or with a U, 83 quadrupole couplings lay typically 10% from the measured ones, but small ones can be far off, and in four salts with nearly degenerate d orbitals Fe's Mössbauer splittings were mostly 1.6 to 3 times too large."}, "notes": ["The gradients are for atoms at rest. Vzz is the tensor's principal value of largest size. A coupling is the size of eQVzz/h, for the isotope's tabulated quadrupole moment Q (Stone, IAEA, INDC(NDS)-0833, 2021). A site's number counts its element's sites in the structure's order.", "The gradients are those of the magnetic state, whose order, uneven filling of the orbitals or slight distortion can give a site a gradient or an asymmetry that the structure's symmetry forbids. Where it makes a site's atoms differ, the largest is given. An NQR line leaves out the hyperfine field of that order, which would split it.", "The remaining notes are on the crystal's structure and ground state.", "In our tests on oxides, the gap in r²SCAN with a U missed measured ones by 0.5 eV on average, and was about as often too wide as too narrow.", "r²SCAN+U can choose the wrong magnetic order, or give one to a crystal that really has none."], "caution": "Some of these results are doubtful; see the notes after them.", "structure": {"cell": {"a": 8.239, "c": 5.415}, "sites": [["Ba", "4e", 0.1653, 0.6653, 0.4906], ["Co", "2a", 0, 0, 0], ["Si", "4e", 0.3637, 0.8637, 0.042], ["O", "2c", 0, 0.5, 0.8629], ["O", "4e", 0.3602, 0.8602, 0.746], ["O", "8f", 0.0779, 0.1962, 0.8222]], "relaxed_in": "r²SCAN+U (U = 2.3 eV on Co)", "starting_structure": "a measured one from the Crystallography Open Database"}, "values": {"sites": {"Ba": {"Vzz_1e21_V_per_m2": 7.24, "asymmetry": 0.95, "isotope": "137Ba", "quadrupole_coupling_size_MHz": 41.3, "highest_NQR_line_MHz": 23.6}, "Co": {"Vzz_1e21_V_per_m2": 7.26, "asymmetry": 0.0, "Vzz_axis": "along c", "isotope": "59Co", "quadrupole_coupling_size_MHz": 73.7, "highest_NQR_line_MHz": 15.8}, "Si": {"Vzz_1e21_V_per_m2": 3.31, "asymmetry": 0.72}, "O1": {"Vzz_1e21_V_per_m2": 7.37, "asymmetry": 0.29, "isotope": "17O", "quadrupole_coupling_size_MHz": 4.56, "highest_NQR_line_MHz": 1.35}, "O2": {"Vzz_1e21_V_per_m2": 4.16, "asymmetry": 0.18, "isotope": "17O", "quadrupole_coupling_size_MHz": 2.58, "highest_NQR_line_MHz": 0.767}, "O3": {"Vzz_1e21_V_per_m2": 5.22, "asymmetry": 0.59, "isotope": "17O", "quadrupole_coupling_size_MHz": 3.23, "highest_NQR_line_MHz": 0.915}}}, "ground_state": {"method": "r²SCAN+U", "program": "dft", "energy_above_hull_meV_per_atom": 0, "magnetic_order": "antiferromagnetic"}, "notes_on_the_results": {"notes": ["By Löwdin's projections, Co's d orbitals hold 7.22 electrons, and dxy + dx²−y² − (dxz + dyz)/2 − dz² is +0.05, with z along the axis of Vzz. These counts move charge from anions to cations, so they compare only between sites with like neighbours, and to about 0.03 electron. A positive imbalance makes Vzz more positive, but uneven p orbitals, which aren't counted, often outweigh it.", "Where the asymmetry is near 1, Vzz's sign and axis say little.", "The remaining notes are on the crystal's structure and ground state.", "The electrons with a U may settle in several states, and this is the lowest that a search found in this cell."]}, "run_times": {"this_property": ["r²SCAN+U single point with electric field gradients (24 atoms, 175 k-points, spin-polarised): 44 s on 16 vCPUs (Intel Xeon).", "r²SCAN+U single point (24 atoms, 175 k-points, spin-polarised): 71 s on 16 vCPUs (AMD EPYC).", "Together these used 31 vCPU-minutes."]}}